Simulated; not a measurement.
{"formula": "Ca2Sc3S6", "space_group": "C2/m", "property": "optical response and colour of a metal", "method": {"name": "r²SCAN", "program": "dft", "known_error": "In our tests on 21 metals, its reflectance near 633 nm missed the measured one by 4 percentage points in the median, but by 19 to 28 in copper, TiN and AuAl₂, and in an earlier test by 38 in VN."}, "notes": ["The spectrum is that of independent particles, without local fields or spin–orbit coupling. The free electrons' damping isn't calculated, but taken as 0.1 eV. The transitions between bands are smeared by 0.1 eV, and their lifetimes, which would smooth peaks and dips, are left out.", "A reflectance is a flat surface's at normal incidence, and the colour is that of its mirror reflection in daylight. They and ε are means over polarisations. The film is free-standing and has that mean ε, and the sunlight is AM1.5G. The sphere is far smaller than the wavelength, and a value for a range is a mean over photon energy.", "The lowest plasmon is taken as the first energy at which ε₁ rises through zero with an ε₂ under 2, or under 5 if that zero is sharp. The strongest peak of energy loss can lie far higher."], "structure": {"cell": {"a": 6.497, "b": 11.248, "c": 6.809, "beta": 108.51}, "sites": [["Ca", "4g", 0, 0.167, 0], ["Sc", "2c", 0, 0, 0.5], ["Sc", "4h", 0, 0.3346, 0.5], ["S", "4i", 0.256, 0, 0.2739], ["S", "8j", 0.2406, 0.1677, 0.7255]], "relaxed_in": "r²SCAN", "starting_structure": "a guess, made by putting other elements into another crystal's structure, and relaxing or resizing it with learned potentials"}, "values": {"unscreened_plasma_energy_of_free_electrons_eV": 2.67, "least_unscreened_plasma_energy_over_polarisations_eV": 2.35, "polarisation_of_plasmon_and_onset": "in the direction in which the crystal conducts best", "lowest_plasmon_eV": 1.15, "interband_onset_eV": null, "width_of_clear_window_above_plasmon_eV": 1.89, "reflectance_percent": {"450 nm": 21, "550 nm": 17, "633 nm": 14, "650 nm": 13}, "permittivity_at_633_nm": {"ε1": 4.8, "ε2": 0.33}, "interband_ε2": {"0.5 eV": 0.29, "0.75 eV": 0.07, "1 eV": 0.02, "1.25 eV": 0.08, "1.5 eV": 0.14, "2 eV": 0.23, "3 eV": 0.65, "5 eV": 6.5}, "colour_CIELAB": {"L*": 48, "a*": -1, "b*": -9, "C*": 9}, "sunlight_absorbed_by_an_opaque_piece_percent": 75, "daylight_through_a_10_nm_film_percent": 90, "width_of_hyperbolic_range_eV": 0.07, "absorption_of_a_small_sphere_in_water_um2_per_um3": {"400 to 700 nm": 1.2, "700 to 1350 nm": 8.2}, "mean_interband_ε2_from_800_to_2500_nm": 0.09}, "ground_state": {"method": "r²SCAN", "program": "dft", "energy_above_hull_meV_per_atom": 10, "magnetic_order": "none"}, "notes_on_the_results": {"notes": ["The free electrons' plasma energy is 2.67 eV (2.9 at 6° from a, 2.8 along b and 2.3 nearly perpendicular to the ab plane). The plasmon is given for light polarised in the direction in which the crystal conducts best. With the transitions between bands, the lowest plasmon lies at 1.15 eV, where that polarisation's ε₁ rises through zero and ε₂, with the free electrons' part, is 0.57.", "Up to 8 eV, the mean ε₂ of the transitions between bands has local peaks of 6.8 at 3.5 eV and 8.3 at 5.4 eV. For light polarised in the direction in which the crystal conducts best, the ε₂ of the transitions between bands is already over 1 at 0.3 eV, the lowest energy that is looked at, so no onset is given. But it falls under 1 higher up. Counting only energies below 5 eV, it stays there longest from 0.33 eV, and that stretch ends at 3.04 eV. It stays under 1 from the plasmon up to 3.04 eV, which is a clear window of 1.89 eV.", "Between 0.5 and 5 eV, a small sphere of it in water absorbs with its most prominent peak at 0.94 eV, where its cross-section for each volume is 69 μm² per μm³ and ε is −3.4 + 0.97i for the polarisation that absorbs most. The sphere's plasmon needs ε₁ near −3.5 and a small ε₂.", "From 1.03 eV to 1.10 eV the crystal is hyperbolic: ε₁ is negative for one polarisation and positive for another, and in both larger in size than ε₂. The loss matters least at 1.06 eV, where ε is −1.2 + 0.70i along b and 0.87 + 0.47i nearly perpendicular to the ab plane. Its lower end is set by the positive ε₁, and just beyond it ε is 0.45 + 0.53i nearly perpendicular to the ab plane. Its upper end is set by the negative ε₁, and just beyond it ε is −0.54 + 0.63i along b."]}, "run_times": {"this_property": ["r²SCAN single point with independent-particle optics (11 atoms, 256 k-points, 93 empty bands, k·p interpolation between the k-points): 30 min on 16 vCPUs (AMD EPYC)."]}}